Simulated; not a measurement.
{"formula": "AgMn(IO3)4", "space_group": "P-1", "property": "effective masses", "method": {"name": "r²SCAN+rVV10 without spin–orbit coupling or phonons, as the bare bands' conductivity masses, averaged over each edge's carriers at 300 K", "program": "The DFT code and BoltzTraP2 26.3.1"}, "notes": ["A carrier's mass is the harmonic mean over directions.", "The distance to the next band is the least at one k-point, among the states within 0.1 eV of the edge.", "The moments are held in their order, which a real crystal may have lost at 300 K. Another order, even of nearly the same energy, can halve or double a heavy mass.", "Values are capped at 50 mₑ. A heavier mass is only rough, and the interpolation's noise can make it far too light.", "The remaining notes are on the crystal's structure and ground state.", "Without a U, the gap in r²SCAN+rVV10 of a compound with moments on an open d shell can be several times too narrow.", "r²SCAN+rVV10 can choose the wrong magnetic order, or give one to a crystal that really has none."], "caution": "Some of these results are doubtful; see the notes after them.", "structure": {"cell": {"a": 6.995, "b": 7.587, "c": 10.174, "alpha": 89.85, "beta": 103.12, "gamma": 100.5}, "sites": [["Ag", "2i", 0.1072, 0.1464, 0.4188], ["Mn", "2i", 0.4184, 0.0062, 0.7237], ["I", "2i", 0.1542, 0.3146, 0.7522], ["I", "2i", 0.2403, 0.7692, 0.0156], ["I", "2i", 0.2923, 0.2755, 0.1411], ["I", "2i", 0.3515, 0.6599, 0.4917], ["O", "2i", 0.0627, 0.2851, 0.1939], ["O", "2i", 0.1032, 0.7192, 0.238], ["O", "2i", 0.1152, 0.3892, 0.5795], ["O", "2i", 0.1594, 0.0791, 0.7013], ["O", "2i", 0.1832, 0.1528, 0.9809], ["O", "2i", 0.2185, 0.5301, 0.9922], ["O", "2i", 0.2667, 0.8118, 0.6002], ["O", "2i", 0.3343, 0.0753, 0.246], ["O", "2i", 0.3793, 0.831, 0.8865], ["O", "2i", 0.4573, 0.1737, 0.5562], ["O", "2i", 0.4667, 0.7875, 0.1579], ["O", "2i", 0.4743, 0.4312, 0.3734]], "relaxed_in": "r²SCAN+rVV10", "starting_structure": "a measured one from the Crystallography Open Database"}, "values": {"electron_mass_mₑ": 50, "electron_masses_by_direction_mₑ": {"at 21° from the normal to the ab plane": 30, "at 28° from a": "over 50", "at 20° from the normal to the ac plane": "over 50"}, "electron_density_of_states_mass_mₑ": 13, "effective_density_of_conduction_states_at_300_K_per_cm3": 1.1e+21, "distance_to_the_next_conduction_band_of_its_spin_eV": 0.0, "hole_mass_mₑ": 49, "hole_masses_by_direction_mₑ": {"at 37° from c": 19, "at 39° from a": "over 50", "at 35° from the normal to the bc plane": "over 50"}, "hole_density_of_states_mass_mₑ": 13, "effective_density_of_valence_states_at_300_K_per_cm3": 1.2e+21, "distance_to_the_next_valence_band_of_its_spin_eV": 0.01}, "ground_state": {"method": "r²SCAN+rVV10", "program": "dft", "energy_above_hull_meV_per_atom": 6, "magnetic_order": "antiferromagnetic"}, "notes_on_the_results": {"notes": ["Electrons: 29.8 mₑ at 21° from the normal to the ab plane, 60 at 28° from a and 95 at 20° from the normal to the ac plane, with a harmonic mean of 49.5. Their density-of-states mass, with all bands and valleys, is 12.7 mₑ. At the edge's own wavevector, the next band of its spin lies 0.05 eV higher. Among the states within 0.1 eV of the edge, that vertical distance falls to zero.", "Holes: 19.0 mₑ at 37° from c, 160 at 39° from a and 520 at 35° from the normal to the bc plane, with a harmonic mean of 49.3. Their density-of-states mass, with all bands and valleys, is 13.1 mₑ. At the edge's own wavevector, the next band of its spin lies 0.07 eV lower. Among the states within 0.1 eV of the edge, that vertical distance falls to about 0.01 eV.", "The gap of these bands, 1.43 eV, is well under HSE06's, 3.24, but HSE06 can overstate the gaps of such compounds, so either may be the nearer.", "The magnetic cell is twice as large as the crystal's primitive cell. That folds the bands, so the next band can be the same one, brought from another wavevector."], "on_the_method": {"known_error": "We have no test on magnets or on bands as narrow as its electrons' and holes', whose masses depend strongly on the functional, and whose real carriers often hop as small polarons."}}, "run_times": {"this_property": ["r²SCAN+rVV10 single point with band energies, 7 runs (72 atoms, 45 k-points, spin-polarised): from 5.1 min (bands at 2 k-points) to 31 min (bands at 160 k-points) on 16 vCPUs (AMD EPYC), summing to 2.0 h.", "BoltzTraP2, band interpolation and Boltzmann transport (72 atoms, 8 bands, 45 irreducible k-points): 2 s on 4 vCPUs (AMD EPYC).", "Together these used 32 vCPU-hours."]}}